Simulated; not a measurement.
{"formula": "TlPbMnCl5", "space_group": "C2/c", "property": "electric field gradients and quadrupole couplings", "method": {"name": "r²SCAN+U+rVV10 (U = 1.7 eV on Mn)", "program": "dft", "known_error": "In our tests on 74 crystals, none a known magnet or with a U, 83 quadrupole couplings lay typically 10% from the measured ones, but small ones can be far off, and in four salts with nearly degenerate d orbitals Fe's Mössbauer splittings were mostly 1.6 to 3 times too large."}, "notes": ["The gradients are for atoms at rest. Vzz is the tensor's principal value of largest size. A coupling is the size of eQVzz/h, for the isotope's tabulated quadrupole moment Q (Stone, IAEA, INDC(NDS)-0833, 2021). A site's number counts its element's sites in the structure's order.", "Spin–orbit coupling is left out, which can move the gradients at and beside Tl and Pb. In our tests it moved some heavy elements' by next to nothing, and Bi's in Bi₂Se₃ by over half.", "We haven't compared a gradient at Tl and Pb with measurement, so the known error doesn't cover it.", "The gradients are those of the magnetic state, whose order, uneven filling of the orbitals or slight distortion can give a site a gradient or an asymmetry that the structure's symmetry forbids. Where it makes a site's atoms differ, the largest is given. An NQR line leaves out the hyperfine field of that order, which would split it.", "The remaining notes are on the crystal's structure and ground state.", "In our tests on five chlorides and bromides, the gap in r²SCAN with a U was up to 1.5 eV too narrow.", "With spin–orbit coupling a gap in r²SCAN+U+rVV10 is usually too narrow, so it needn't be nearer the real one than the gap without.", "r²SCAN+U+rVV10 can choose the wrong magnetic order, or give one to a crystal that really has none."], "caution": "Some of these results are doubtful; see the notes after them.", "values": {"sites": {"Tl": {"Vzz_1e21_V_per_m2": 13.3, "asymmetry": 0.29}, "Pb": {"Vzz_1e21_V_per_m2": -18.1, "asymmetry": 0.06}, "Mn": {"Vzz_1e21_V_per_m2": 1.74, "asymmetry": 0.98, "isotope": "55Mn", "quadrupole_coupling_size_MHz": 13.9, "highest_NQR_line_MHz": 3.68}, "Cl1": {"Vzz_1e21_V_per_m2": -6.31, "asymmetry": 0.34, "Vzz_axis": "at 86° to its shortest bond (to Pb)", "isotope": "35Cl", "quadrupole_coupling_size_MHz": 12.5, "highest_NQR_line_MHz": 6.35}, "Cl2": {"Vzz_1e21_V_per_m2": 6.77, "asymmetry": 0.59, "Vzz_axis": "at 17° to its shortest bond (to Mn)", "isotope": "35Cl", "quadrupole_coupling_size_MHz": 13.4, "highest_NQR_line_MHz": 7.07}, "Cl3": {"Vzz_1e21_V_per_m2": 6.78, "asymmetry": 0.4, "Vzz_axis": "at 18° to its shortest bond (to Mn)", "isotope": "35Cl", "quadrupole_coupling_size_MHz": 13.4, "highest_NQR_line_MHz": 6.87}}}, "structure": {"cell": {"a": 8.904, "b": 12.398, "c": 9.683, "beta": 112.3}, "sites": [["Tl", "4e", 0, 0.355, 0.25], ["Pb", "4a", 0, 0, 0], ["Mn", "4e", 0, 0.6815, 0.25], ["Cl", "4e", 0, 0.111, 0.25], ["Cl", "8f", 0.1311, 0.2085, 0.63], ["Cl", "8f", 0.1707, 0.4271, 0.9521]], "relaxed_in": "r²SCAN+U+rVV10 (U = 1.7 eV on Mn)", "starting_structure": "a calculated one from the Alexandria database"}, "ground_state": {"method": "r²SCAN+U+rVV10", "program": "dft", "energy_above_hull_meV_per_atom": 96, "magnetic_order": "antiferromagnetic"}, "notes_on_the_results": {"notes": ["By Löwdin's projections, Cl1's p orbital along the axis of Vzz holds 1.93 electrons, and the two across it 1.77 each on average; Cl2's p orbital along the axis of Vzz holds 1.79 electrons, and the two across it 1.88 each on average; Cl3's p orbital along the axis of Vzz holds 1.79 electrons, and the two across it 1.89 each on average. These counts move charge from anions to cations, so they compare only between sites with like neighbours, and to about 0.03 electron. In our tests an imbalance of under 0.2 electron followed the gradient poorly.", "Where the asymmetry is near 1, Vzz's sign and axis say little."]}, "run_times": {"this_property": ["r²SCAN+U+rVV10 single point with electric field gradients (16 atoms, 84 k-points, spin-polarised): 1.9 min on 16 vCPUs (Intel Xeon).", "r²SCAN+U+rVV10 single point (16 atoms, 84 k-points, spin-polarised): 41 s on 16 vCPUs (AMD EPYC).", "Together these used 41 vCPU-minutes."]}}